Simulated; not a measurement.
{"material": "amorphous SiO₂/largely crystalline HfO₂ with an oxide layer of 50% Mg and 50% Sr", "family": "dipole layers between amorphous silica and largely crystalline hafnia", "design": {"dopant": "Mg", "codopant": "Sr", "share": 50}, "added_cations_1e14_per_cm2": {"Mg": 3.63, "Sr": 3.63}, "method": "Learned potentials made this structure. NEP89 quenched the two films, and PET-MAD relaxed them, and then, with every mass set to 25 u, melted the middle of the stack at 5000 K, held it at 3200 K for 4.5 ps, cooled it to 1400 K in 9 ps and then to 100 K, and relaxed it. r²SCAN at 500 eV (PAW, Γ point, dipole correction) then relaxed it for up to 12 steps, towards 0.12 eV/Å. Atoms tagged 0 stayed where the potentials put them, and those tagged 2 moved as one body. The undoped stacks' and crystalline oxides' values were calculated beforehand in the DFT code, with the same PAW files. A threshold shift is the vacuum step of a blank, which is the same stack with a layer of HfO₂, less this stack's.", "check_against_measurements": "This method missed its check: for six elements, differences between mean shifts were 0.32 V off, where 0.25 was allowed and predicting no change gives 0.44. That supports a large change's direction, and not its size. The other quantities are unchecked. Measured with Sr alone, in other stacks: the most negative of five caps of unknown dose (Kirsch et al., Applied Physics Letters, 2008), whose shifts were 0.25 to 0.6 V in size (Sivasubramani et al., VLSI Symposium 2007).", "limits": "There is no silicon channel, gate metal or fixed charge, and the layer was put at the interface by hand. The potentials have no explicit long-range electrostatics. PET-MAD's energies favour large dipoles more than r²SCAN's do, so it probably exaggerates differences between layers. The slab's free faces can set its gap. The melt's height is fixed by an assumed volume for each oxide, which the added thickness mostly repeats.", "note": "This is one small glass. Its step scatters from glass to glass by 0.6 to 1.2 V, depending on the layer, so only the mean of many is a prediction. A state's shares are as the DFT code divides it among the atoms, and another division would give other shares.", "zero_of_the_shifts": "The blank only adds HfO₂ to HfO₂, which should shift nothing, yet its vacuum step lies 0.26 ± 0.05 V from that of the stack with no layer, for an unknown cause. So the zero of these shifts is unsure by about that much, and those from the blank were mostly more negative than the measured ones.", "threshold_shift_of_all_cells_V": {"mean": -0.717, "standard_error": 0.08, "cells": 128, "mean_from_the_stack_with_no_layer": -0.452}, "r2SCAN": {"vacuum_step_hafnia_less_silica_eV": -0.252, "slab_gap_eV": 4.228, "highest_filled_state_shares": {"O": 0.94, "Si": 0.0, "Hf": 0.05, "Mg": 0.0, "Sr": 0.01}, "lowest_empty_state_shares": {"O": 0.65, "Si": 0.22, "Hf": 0.06, "Mg": 0.03, "Sr": 0.04}, "threshold_shift_V": -1.297, "largest_force_left_eV_per_angstrom": 0.126, "dopants": {"Mg": {"effective_coordination_number": 4.24, "oxygen_bond_angstrom": 2.027, "share_of_its_oxygens_on_Si": 0.19, "share_of_its_oxygens_on_Hf": 0.88}, "Sr": {"effective_coordination_number": 5.57, "oxygen_bond_angstrom": 2.562, "share_of_its_oxygens_on_Si": 0.36, "share_of_its_oxygens_on_Hf": 0.82}}, "Si_O_Si_bridges": 43, "oxygens_on_one_Si": 10, "O_O_bonds": 0}, "structure_from_the_learned_potentials": {"cell_angstrom": [10.5, 10.5, 28.0], "elements": "O O Si O O O O O O O Si O O O Si Si O O Si Si O O Si Si O O Si O Si Si O Si Si Si Si Si O Si Si O Si O Si O O O O O Si O O O O O O Si O O O O O O O Si O O Si O O O O O Hf O O Hf O O O O O Hf Hf Hf O Hf O O O O Hf O O O Hf O O Hf Hf O O O O O O O Hf O O O Hf Hf Hf O O O O O O O O Hf O O O Hf Hf Hf O Hf O Hf O O Hf O O O O Hf Hf Hf O O Mg Sr Mg O O O O Sr Sr Mg O Mg Sr O O O", "tags": "0101110100101101000010010111110001110000000001010000111101111101111110002112122122111122222122111122112112122111211221212211211212222112112212211111111111111111", "positions_angstrom": [[8.918, 8.432, 8.219], [2.903, 10.164, 12.337], [9.775, 1.052, 6.986], [6.818, 9.294, 9.639], [9.086, 8.889, 10.825], [5.134, 0.526, 10.891], [4.837, 8.443, 7.817], [0.881, 7.753, 10.97], [6.283, 1.078, 8.433], [0.777, 1.049, 6.398], [5.772, 8.697, 13.439], [5.702, 6.305, 5.389], [0.688, 0.072, 10.576], [4.534, 6.616, 9.759], [7.134, 6.383, 6.261], [1.656, 10.087, 13.474], [3.78, 4.45, 5.134], [2.109, 9.531, 5.274], [1.842, 8.138, 6.115], [5.511, 2.351, 7.788], [5.338, 9.962, 14.429], [2.535, 3.349, 7.088], [4.111, 5.93, 5.785], [9.457, 4.128, 10.231], [6.579, 3.515, 7.565], [0.238, 9.475, 12.771], [0.368, 1.45, 9.795], [5.868, 4.645, 10.213], [0.13, 9.174, 11.149], [8.1, 8.3, 9.646], [4.159, 5.885, 7.409], [8.142, 3.76, 7.287], [2.794, 3.078, 8.657], [2.849, 4.795, 13.123], [4.258, 5.061, 10.31], [0.526, 6.358, 11.8], [8.94, 2.442, 6.686], [2.239, 0.499, 5.972], [9.228, 8.556, 6.629], [8.087, 7.658, 5.859], [5.133, 6.892, 8.252], [8.111, 5.044, 6.262], [3.501, 2.99, 5.823], [4.367, 2.756, 8.856], [4.866, 2.257, 6.313], [10.142, 2.672, 10.608], [2.849, 6.98, 5.466], [8.232, 4.36, 11.268], [3.508, 9.333, 8.147], [3.264, 0.193, 7.253], [6.653, 6.576, 7.804], [2.259, 8.384, 7.684], [7.714, 6.783, 10.154], [3.917, 4.676, 11.856], [1.946, 3.522, 13.483], [4.087, 9.811, 11.225], [0.204, 7.961, 6.172], [2.913, 4.483, 9.529], [7.71, 1.087, 10.701], [7.386, 8.928, 13.516], [5.002, 8.707, 11.994], [1.42, 1.092, 13.911], [8.663, 4.085, 8.798], [6.538, 0.41, 9.931], [3.424, 9.503, 9.769], [0.05, 5.277, 10.635], [7.055, 5.499, 10.975], [1.786, 2.026, 9.298], [1.89, 6.001, 12.593], [9.102, 10.183, 6.377], [2.8, 1.732, 5.041], [9.939, 0.973, 8.606], [10.33, 8.27, 22.532], [7.91, 5.314, 15.121], [8.508, 0.991, 19.354], [6.829, 3.022, 22.535], [1.463, 6.421, 19.327], [1.582, 4.315, 22.907], [3.329, 1.547, 21.145], [4.992, 5.72, 19.346], [10.328, 9.522, 20.949], [3.329, 3.021, 22.533], [7.63, 3.218, 15.534], [7.376, 9.881, 15.537], [9.273, 9.172, 15.374], [3.924, 4.11, 16.816], [8.58, 1.876, 22.959], [3.329, 6.798, 21.147], [6.83, 6.797, 21.147], [8.578, 9.565, 22.907], [8.58, 5.685, 21.434], [5.798, 4.399, 16.132], [10.33, 6.799, 21.143], [1.578, 1.874, 22.957], [0.616, 9.178, 16.502], [6.593, 5.986, 12.402], [7.599, 1.274, 14.975], [0.541, 4.966, 17.906], [3.33, 8.271, 22.534], [5.079, 1.875, 22.958], [1.793, 0.922, 19.311], [10.187, 9.612, 18.23], [10.329, 1.548, 21.146], [5.379, 7.346, 14.234], [6.546, 8.428, 16.75], [5.08, 7.125, 22.959], [5.981, 5.363, 14.203], [6.828, 9.52, 20.95], [10.328, 4.272, 20.952], [0.5, 0.918, 16.52], [6.481, 9.204, 18.637], [10.424, 1.185, 18.5], [6.831, 8.27, 22.534], [2.33, 8.931, 17.581], [7.618, 3.129, 17.532], [5.075, 4.316, 22.908], [8.576, 4.317, 22.909], [1.894, 9.123, 14.742], [6.83, 1.548, 21.147], [9.538, 3.172, 14.626], [8.582, 7.124, 22.959], [5.079, 0.434, 21.434], [8.055, 8.034, 19.013], [10.466, 3.094, 18.057], [3.329, 4.271, 20.949], [1.009, 2.611, 15.258], [6.643, 1.888, 18.709], [1.578, 0.435, 21.432], [5.173, 0.382, 19.353], [5.079, 5.685, 21.435], [5.078, 9.565, 22.907], [8.578, 0.436, 21.434], [6.829, 4.27, 20.951], [2.449, 4.253, 18.287], [10.004, 7.703, 19.037], [1.577, 9.566, 22.905], [3.902, 4.961, 14.36], [9.315, 5.729, 18.924], [3.329, 9.52, 20.95], [10.329, 3.021, 22.535], [3.446, 6.746, 18.752], [1.578, 5.685, 21.435], [1.578, 7.125, 22.959], [4.829, 2.874, 18.296], [3.298, 9.975, 18.937], [4.038, 8.369, 15.944], [3.15, 2.793, 19.414], [0.725, 4.673, 15.924], [9.931, 6.546, 13.004], [6.398, 3.358, 13.806], [4.637, 8.39, 18.693], [4.246, 1.899, 13.85], [8.302, 2.074, 12.644], [9.819, 5.203, 14.587], [0.112, 7.254, 17.158], [9.208, 8.295, 13.603], [7.092, 5.791, 17.884], [2.988, 2.636, 15.866], [3.664, 6.171, 16.906], [6.833, 0.352, 17.401]]}, "structure_after_r2SCAN": {"cell_angstrom": [10.5, 10.5, 28.0], "elements": "O O Si O O O O O O O Si O O O Si Si O O Si Si O O Si Si O O Si O Si Si O Si Si Si Si Si O Si Si O Si O Si O O O O O Si O O O O O O Si O O O O O O O Si O O Si O O O O O Hf O O Hf O O O O O Hf Hf Hf O Hf O O O O Hf O O O Hf O O Hf Hf O O O O O O O Hf O O O Hf Hf Hf O O O O O O O O Hf O O O Hf Hf Hf O Hf O Hf O O Hf O O O O Hf Hf Hf O O Mg Sr Mg O O O O Sr Sr Mg O Mg Sr O O O", "tags": "0101110100101101000010010111110001110000000001010000111101111101111110002112122122111122222122111122112112122111211221212211211212222112112212211111111111111111", "positions_angstrom": [[8.918, 8.432, 8.219], [2.866, 10.521, 12.255], [9.775, 1.052, 6.986], [6.824, 9.332, 9.661], [9.09, 8.922, 10.82], [5.135, 0.636, 10.852], [4.837, 8.443, 7.817], [0.883, 7.768, 10.711], [6.283, 1.078, 8.433], [0.777, 1.049, 6.398], [5.709, 8.822, 13.286], [5.702, 6.305, 5.389], [0.683, 0.101, 10.547], [4.532, 6.632, 9.751], [7.134, 6.383, 6.261], [1.537, 10.378, 13.298], [3.78, 4.45, 5.134], [2.109, 9.531, 5.274], [1.842, 8.138, 6.115], [5.511, 2.351, 7.788], [5.338, 10.133, 14.238], [2.535, 3.349, 7.088], [4.111, 5.93, 5.785], [9.453, 4.153, 10.218], [6.579, 3.515, 7.565], [0.342, 9.382, 12.656], [0.37, 1.477, 9.777], [5.904, 4.668, 10.153], [0.162, 9.163, 11.041], [8.098, 8.329, 9.642], [4.159, 5.885, 7.409], [8.142, 3.76, 7.287], [2.794, 3.078, 8.657], [2.805, 4.877, 12.986], [4.295, 5.068, 10.276], [0.556, 6.411, 11.608], [8.94, 2.442, 6.686], [2.239, 0.499, 5.972], [9.228, 8.556, 6.629], [8.087, 7.658, 5.859], [5.133, 6.892, 8.252], [8.111, 5.044, 6.262], [3.501, 2.99, 5.823], [4.367, 2.756, 8.856], [4.866, 2.257, 6.313], [10.153, 2.701, 10.579], [2.849, 6.98, 5.466], [8.261, 4.427, 11.273], [3.508, 9.333, 8.147], [3.264, 0.193, 7.253], [6.653, 6.576, 7.804], [2.259, 8.384, 7.684], [7.77, 6.792, 10.074], [3.982, 4.693, 11.828], [1.857, 3.624, 13.242], [4.016, 9.993, 11.174], [0.204, 7.961, 6.172], [2.929, 4.486, 9.523], [7.722, 1.14, 10.721], [7.319, 9.019, 13.3], [4.843, 8.816, 11.903], [0.823, 1.283, 13.531], [8.663, 4.085, 8.798], [6.559, 0.455, 9.945], [3.373, 9.606, 9.736], [0.08, 5.287, 10.503], [7.082, 5.539, 10.923], [1.788, 2.027, 9.275], [1.944, 6.114, 12.375], [9.102, 10.183, 6.377], [2.8, 1.732, 5.041], [9.939, 0.973, 8.606], [10.196, 8.636, 22.248], [7.829, 5.554, 14.886], [8.37, 1.261, 19.07], [6.696, 3.388, 22.25], [1.334, 6.656, 19.04], [1.449, 4.681, 22.622], [3.196, 1.912, 20.86], [4.856, 6.096, 19.075], [10.194, 9.887, 20.664], [3.196, 3.386, 22.248], [7.555, 3.45, 15.277], [7.308, 10.082, 15.329], [9.232, 9.43, 15.077], [3.781, 4.374, 16.499], [8.446, 2.242, 22.674], [3.196, 7.163, 20.862], [6.697, 7.162, 20.862], [8.444, 9.931, 22.622], [8.446, 6.05, 21.149], [5.71, 4.642, 15.924], [10.197, 7.165, 20.858], [1.445, 2.24, 22.672], [0.523, 9.444, 16.273], [6.547, 6.181, 12.253], [7.464, 1.481, 14.723], [0.429, 5.221, 17.625], [3.196, 8.636, 22.249], [4.946, 2.24, 22.674], [1.658, 1.199, 19.03], [10.051, 9.892, 17.939], [10.195, 1.914, 20.862], [5.252, 7.52, 14.115], [6.524, 8.651, 16.542], [4.946, 7.49, 22.674], [5.875, 5.564, 14.038], [6.695, 9.886, 20.666], [10.195, 4.637, 20.668], [0.44, 1.168, 16.288], [6.395, 9.511, 18.419], [10.297, 1.47, 18.248], [6.697, 8.635, 22.249], [2.198, 9.078, 17.454], [7.523, 3.378, 17.268], [4.942, 4.681, 22.623], [8.442, 4.682, 22.624], [1.947, 9.63, 14.654], [6.696, 1.913, 20.862], [9.454, 3.382, 14.444], [8.448, 7.49, 22.674], [4.946, 0.8, 21.149], [7.962, 8.334, 18.813], [10.293, 3.368, 17.774], [3.196, 4.636, 20.664], [0.964, 2.808, 15.033], [6.517, 2.18, 18.431], [1.445, 0.801, 21.147], [5.047, 0.714, 19.072], [4.946, 6.051, 21.15], [4.945, 9.93, 22.622], [8.444, 0.802, 21.149], [6.696, 4.635, 20.666], [2.304, 4.452, 17.956], [9.889, 7.972, 18.754], [1.444, 9.931, 22.62], [3.768, 5.117, 14.272], [9.194, 6.023, 18.631], [3.196, 9.885, 20.665], [10.196, 3.386, 22.25], [3.298, 7.118, 18.48], [1.445, 6.051, 21.15], [1.445, 7.49, 22.674], [4.73, 3.193, 18.014], [3.182, 10.29, 18.685], [3.978, 8.68, 15.785], [3.084, 3.14, 19.152], [0.697, 4.872, 15.639], [9.948, 6.641, 12.787], [6.325, 3.596, 13.607], [4.549, 8.735, 18.4], [4.538, 2.014, 13.632], [8.766, 1.83, 12.658], [9.735, 5.374, 14.363], [-0.007, 7.505, 16.851], [9.131, 8.366, 13.391], [6.947, 6.068, 17.661], [2.94, 2.775, 15.57], [3.539, 6.453, 16.67], [6.709, 0.608, 17.124]]}, "run_times": ["melt and quench of 2 cells with the learned potential PET-MAD, 64 runs (160 atoms): 1,977 to 6,755 s each on 4 vCPUs (AMD EPYC, Intel Xeon).", "r²SCAN relaxation, 128 runs (160 atoms): 87 to 1,146 s each on 16 vCPUs (AMD EPYC, Intel Xeon).", "HSE06 single point, 4 runs (160 atoms): 406 to 487 s each on 16 vCPUs (AMD EPYC)."]}